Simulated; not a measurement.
{"formula": "GeB4O7", "space_group": "Pmn2_1", "property": "second-order optical susceptibility", "method": {"name": "r²SCAN perturbation theory to third order, for the electrons at low frequency with the ions held", "program": "The DFT code, with our own scripts for the figures over directions", "known_error": "In our tests on 17 crystals with gaps over 1.5 eV in r²SCAN, a main entry was typically 15% from the one measured with infrared light and at worst 3 times it, in NaNO₂, and small entries were far rougher."}, "notes": ["The response has local fields but no excitons, and keeps r²SCAN's own gap, which is about 4.7 eV on its k-mesh, though a mesh can miss the band edges.", "d is half of χ⁽²⁾, in Voigt's notation with x, y and z along a, b and c. Symmetry, and Kleinman's at low frequency, gives the entries that aren't listed, and all change sign in the inverted crystal.", "A powder's d is Kurtz and Perry's root mean square over orientations, which ignores phase matching. The largest d is a size, without its sign.", "Miller's ratio is the powder's d over the cube of the mean linear susceptibility.", "The remaining notes are on the crystal's structure and ground state.", "The gap in r²SCAN is typically 20 to 30% too narrow, by our tests."], "values": {"powder_d_pm_per_V": 1.38, "largest_d_with_pump_and_harmonic_polarised_alike_pm_per_V": 1.73, "light_polarised_for_that_d": "at θ = 58° from z and φ = 90° from x", "d_pm_per_V": {"d32": -1.65, "d31": -1.27, "d33": 1.05}, "refractive_indices_for_light_polarised": {"along a": 1.894, "along b": 1.887, "along c": 1.847}, "miller_ratio_pm_per_V": 0.086}, "structure": {"cell": {"a": 10.705, "b": 4.404, "c": 4.212}, "sites": [["Ge", "2a", 0, 0.1745, 0], ["B", "4b", 0.1227, 0.6724, 0.3801], ["B", "4b", 0.2496, 0.8264, 0.8468], ["O", "2a", 0, 0.7861, 0.2727], ["O", "4b", 0.135, 0.3509, 0.2941], ["O", "4b", 0.1413, 0.7128, 0.7086], ["O", "4b", 0.2215, 0.8655, 0.2027]], "relaxed_in": "r²SCAN", "starting_structure": "a calculated one from the Alexandria database"}, "ground_state": {"method": "r²SCAN", "program": "dft", "energy_above_hull_meV_per_atom": 33, "magnetic_order": "none"}, "run_times": {"this_property": ["r²SCAN DFPT Raman tensors and χ⁽²⁾ with their ground state (24 atoms, 32 k-points, 50-point k-mesh for the density and further k-points of its own for the field's response): 75 s on 16 vCPUs (Intel Xeon)."]}}